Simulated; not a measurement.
{"series": "GaN with 4 X on cation sites and 4 Si on cation sites, in a cell of 48 formula units, as a film at -2% strain", "what_changes": "the element X", "about": "These values are gathered from the members' own records, and the series may have further members that aren't given here. A pair of members is compared in the methods that have both. The methods disagree on it if two put it in opposite orders, each by more than any stated margin, and it's otherwise too close to tell if one is within that margin. Signs are counted likewise. A percentage is null where the mean size is within the margin. Agreement between methods doesn't show that they're right.", "quantities": [{"quantity": "the wurtzite phase's gap, in eV", "methods_and_checks": ["DFT, from structures that the learned potential PET-MAD proposed. Each semilocal functional has its own relaxations, and any other method is a single point on those of r²SCAN+rVV10. A film is a bulk cell, strained from its own composition's stress-free wurtzite phase. The gap counts a defect's level. The nearest checks against measurements follow. The HSE06 gap, against AlScN, AlBN, AlYN and ZnMgO films: 12% off on 13 values (mark 10%); the changes are 39% off; 7 of 8 go the right way. This missed our marks."], "members": [{"member": "Mg", "r²SCAN+rVV10": 2.31, "r²SCAN": 2.31, "PBEsol": 1.81, "LDA": 2.03, "HSE06": 3.22}, {"member": "Ca", "r²SCAN+rVV10": 2.11, "r²SCAN": 2.11, "PBEsol": 1.65, "LDA": 1.87, "HSE06": 3.04}, {"member": "Zn", "r²SCAN+rVV10": 2.03, "r²SCAN": 2.04, "PBEsol": 1.56, "LDA": 1.78, "HSE06": 2.98}], "agreement": {"margin": 0.03, "all methods": {"on_each_member's_sign": {"agree": 3, "disagree": 0}, "on_each_pair's_order": {"agree": 3, "disagree": 0}}, "r²SCAN against r²SCAN+rVV10": {"on_each_member's_sign": {"agree": 3, "disagree": 0}, "on_each_pair's_order": {"agree": 3, "disagree": 0}, "mean_difference": 0.00333, "mean_absolute_difference_as_percent_of_the_mean_size": 0.2, "mean_absolute_difference_in_changes_between_members_as_percent_of_their_mean_size": 3.6}, "PBEsol against r²SCAN+rVV10": {"on_each_member's_sign": {"agree": 3, "disagree": 0}, "on_each_pair's_order": {"agree": 3, "disagree": 0}, "mean_difference": -0.477, "mean_absolute_difference_as_percent_of_the_mean_size": 22.2, "mean_absolute_difference_in_changes_between_members_as_percent_of_their_mean_size": 14.3}, "LDA against r²SCAN+rVV10": {"on_each_member's_sign": {"agree": 3, "disagree": 0}, "on_each_pair's_order": {"agree": 3, "disagree": 0}, "mean_difference": -0.257, "mean_absolute_difference_as_percent_of_the_mean_size": 11.9, "mean_absolute_difference_in_changes_between_members_as_percent_of_their_mean_size": 14.3}, "HSE06 against r²SCAN+rVV10": {"on_each_member's_sign": {"agree": 3, "disagree": 0}, "on_each_pair's_order": {"agree": 3, "disagree": 0}, "mean_difference": 0.93, "mean_absolute_difference_as_percent_of_the_mean_size": 43.3, "mean_absolute_difference_in_changes_between_members_as_percent_of_their_mean_size": 14.3}}}, {"quantity": "the barrier to uniform reversal by the layered hexagonal structure, in meV per formula unit", "methods_and_checks": ["DFT, from structures that the learned potential PET-MAD proposed. Each semilocal functional has its own relaxations, and any other method is a single point on those of r²SCAN+rVV10. A film is a bulk cell, strained from its own composition's stress-free wurtzite phase. A barrier is its top over the starting state, so it leaves out the larger climb from any lower structure on the way. Barriers have no measured values. The nearest checks against measurements follow, for r²SCAN+rVV10. The steepest slope of a uniform reversal's energy against its polarisation, in stress-free cells, against alloy films' coercive fields: 4.0 times as large on 9 values (mark 50%). This missed our marks. In clamped AlScN it's 6 times. Films switch by nuclei and moving walls. That slope's relative changes, against those of coercive fields: the changes are 39% off; 12 of 14 go the right way. This met our marks."], "members": [{"member": "Mg", "r²SCAN+rVV10": 652.7, "r²SCAN": 638.8, "PBEsol": 620.3, "LDA": 650.2, "HSE06": 651.0}, {"member": "Ca", "r²SCAN+rVV10": 633.1, "r²SCAN": 616.1, "PBEsol": 595.8, "LDA": 626.0, "HSE06": 629.5}, {"member": "Zn", "r²SCAN+rVV10": 653.2, "r²SCAN": 637.3, "PBEsol": 616.6, "LDA": 648.8, "HSE06": 651.8}], "agreement": {"margin": 2.0, "all methods": {"on_each_member's_sign": {"agree": 3, "disagree": 0}, "on_each_pair's_order": {"agree": 2, "disagree": 0, "too_close_to_tell": 1}}, "r²SCAN against r²SCAN+rVV10": {"on_each_member's_sign": {"agree": 3, "disagree": 0}, "on_each_pair's_order": {"agree": 2, "disagree": 0, "too_close_to_tell": 1}, "mean_difference": -15.6, "mean_absolute_difference_as_percent_of_the_mean_size": 2.4, "mean_absolute_difference_in_changes_between_members_as_percent_of_their_mean_size": 15.4}, "PBEsol against r²SCAN+rVV10": {"on_each_member's_sign": {"agree": 3, "disagree": 0}, "on_each_pair's_order": {"agree": 2, "disagree": 0, "too_close_to_tell": 1}, "mean_difference": -35.4, "mean_absolute_difference_as_percent_of_the_mean_size": 5.5, "mean_absolute_difference_in_changes_between_members_as_percent_of_their_mean_size": 24.4}, "LDA against r²SCAN+rVV10": {"on_each_member's_sign": {"agree": 3, "disagree": 0}, "on_each_pair's_order": {"agree": 2, "disagree": 0, "too_close_to_tell": 1}, "mean_difference": -4.67, "mean_absolute_difference_as_percent_of_the_mean_size": 0.7, "mean_absolute_difference_in_changes_between_members_as_percent_of_their_mean_size": 22.9}, "HSE06 against r²SCAN+rVV10": {"on_each_member's_sign": {"agree": 3, "disagree": 0}, "on_each_pair's_order": {"agree": 2, "disagree": 0, "too_close_to_tell": 1}, "mean_difference": -2.23, "mean_absolute_difference_as_percent_of_the_mean_size": 0.3, "mean_absolute_difference_in_changes_between_members_as_percent_of_their_mean_size": 10.9}}}, {"quantity": "the barrier on the lowest free path found, in meV per formula unit", "methods_and_checks": ["DFT, from structures that the learned potential PET-MAD proposed. Each semilocal functional has its own relaxations, and any other method is a single point on those of r²SCAN+rVV10. A film is a bulk cell, strained from its own composition's stress-free wurtzite phase. A barrier is its top over the starting state, so it leaves out the larger climb from any lower structure on the way. On a free path the rows of atoms needn't reverse in step, so its barrier depends on the cell's size. The main method is r²SCAN+rVV10. The other methods have only the saddle that is highest in the main one. Barriers have no measured values. The nearest checks against measurements follow, for r²SCAN+rVV10. The steepest slope of a uniform reversal's energy against its polarisation, in stress-free cells, against alloy films' coercive fields: 4.0 times as large on 9 values (mark 50%). This missed our marks. In clamped AlScN it's 6 times. Films switch by nuclei and moving walls. That slope's relative changes, against those of coercive fields: the changes are 39% off; 12 of 14 go the right way. This met our marks."], "members": [{"member": "Mg", "r²SCAN+rVV10": 114.5, "r²SCAN": 107.8, "PBEsol": 108.1, "LDA": 115.7, "HSE06": 104.9}, {"member": "Ca", "r²SCAN+rVV10": 107.3, "r²SCAN": 100.2, "PBEsol": 100.0, "LDA": 107.9, "HSE06": 96.0}, {"member": "Zn", "r²SCAN+rVV10": 118.0, "r²SCAN": 110.7, "PBEsol": 110.7, "LDA": 119.4, "HSE06": 107.6}], "agreement": {"margin": 2.0, "all methods": {"on_each_member's_sign": {"agree": 3, "disagree": 0}, "on_each_pair's_order": {"agree": 3, "disagree": 0}}, "r²SCAN against r²SCAN+rVV10": {"on_each_member's_sign": {"agree": 3, "disagree": 0}, "on_each_pair's_order": {"agree": 3, "disagree": 0}, "mean_difference": -7.03, "mean_absolute_difference_as_percent_of_the_mean_size": 6.2, "mean_absolute_difference_in_changes_between_members_as_percent_of_their_mean_size": 5.6}, "PBEsol against r²SCAN+rVV10": {"on_each_member's_sign": {"agree": 3, "disagree": 0}, "on_each_pair's_order": {"agree": 3, "disagree": 0}, "mean_difference": -7.0, "mean_absolute_difference_as_percent_of_the_mean_size": 6.2, "mean_absolute_difference_in_changes_between_members_as_percent_of_their_mean_size": 8.4}, "LDA against r²SCAN+rVV10": {"on_each_member's_sign": {"agree": 3, "disagree": 0}, "on_each_pair's_order": {"agree": 3, "disagree": 0}, "mean_difference": 1.07, "mean_absolute_difference_as_percent_of_the_mean_size": 0.9, "mean_absolute_difference_in_changes_between_members_as_percent_of_their_mean_size": 7.5}, "HSE06 against r²SCAN+rVV10": {"on_each_member's_sign": {"agree": 3, "disagree": 0}, "on_each_pair's_order": {"agree": 3, "disagree": 0}, "mean_difference": -10.4, "mean_absolute_difference_as_percent_of_the_mean_size": 9.2, "mean_absolute_difference_in_changes_between_members_as_percent_of_their_mean_size": 15.9}}}, {"quantity": "the polarisation that reverses by the layered hexagonal structure, in μC/cm²", "methods_and_checks": ["DFT, from structures that the learned potential PET-MAD proposed. Each semilocal functional has its own relaxations, and any other method is a single point on those of r²SCAN+rVV10. A film is a bulk cell, strained from its own composition's stress-free wurtzite phase. The nearest checks against measurements follow, for r²SCAN+rVV10. The polarisation, against the remanent one of AlScN, AlBN, AlYN, AlGdN, GaScN and ZnMgO films: 7% off on 15 values (mark 10%); the changes are 37% off; 6 of 6 go the right way. This met our marks."], "members": [{"member": "Mg", "r²SCAN+rVV10": 143.4, "r²SCAN": 142.6, "PBEsol": 142.9, "LDA": 146.0}, {"member": "Ca", "r²SCAN+rVV10": 140.7, "r²SCAN": 139.8, "PBEsol": 140.2, "LDA": 143.2}, {"member": "Zn", "r²SCAN+rVV10": 144.2, "r²SCAN": 143.3, "PBEsol": 143.7, "LDA": 146.9}], "agreement": {"margin": 0.3, "all methods": {"on_each_member's_sign": {"agree": 3, "disagree": 0}, "on_each_pair's_order": {"agree": 3, "disagree": 0}}, "r²SCAN against r²SCAN+rVV10": {"on_each_member's_sign": {"agree": 3, "disagree": 0}, "on_each_pair's_order": {"agree": 3, "disagree": 0}, "mean_difference": -0.867, "mean_absolute_difference_as_percent_of_the_mean_size": 0.6, "mean_absolute_difference_in_changes_between_members_as_percent_of_their_mean_size": 2.9}, "PBEsol against r²SCAN+rVV10": {"on_each_member's_sign": {"agree": 3, "disagree": 0}, "on_each_pair's_order": {"agree": 3, "disagree": 0}, "mean_difference": -0.5, "mean_absolute_difference_as_percent_of_the_mean_size": 0.4, "mean_absolute_difference_in_changes_between_members_as_percent_of_their_mean_size": 0.0}, "LDA against r²SCAN+rVV10": {"on_each_member's_sign": {"agree": 3, "disagree": 0}, "on_each_pair's_order": {"agree": 3, "disagree": 0}, "mean_difference": 2.6, "mean_absolute_difference_as_percent_of_the_mean_size": 1.8, "mean_absolute_difference_in_changes_between_members_as_percent_of_their_mean_size": 5.7}}}]}